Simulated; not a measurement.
{"material": "amorphous Si₀.₈Sn₀.₂O₂ on 4H-SiC", "family": "amorphous insulators on GaN and silicon carbide", "design": {"channel": "4H-SiC", "host": "Si", "guest": "Sn", "share": 0.2, "nitrogen": 0}, "what": "one cell of amorphous Si₀.₈Sn₀.₂O₂", "formula": "Sn8O80Si32", "method": "Quenched from the melt with the learned potential PET-MAD, which also gave the vibrations, and relaxed with its cell in r²SCAN (our DFT code). The gap with vibrations is from one snapshot, so its difference from the gap at rest is noisy. A gap is at Γ. It passes over one filled level for every 20 anions, and up to as many empty ones that are spread over fewer than ten atoms. The optical permittivity is from r²SCAN in VASP.", "check_against_measurements": {"summary": "Barriers for holes were compared with 18 photoemission values from three groups, mostly of simple oxides on GaN. A change of insulator within one group's values was 0.63 eV off, against 1.03 eV for predicting no change, but among the metal oxides alone it was hardly better than predicting no change. Barriers for electrons failed the same check (1.6 eV off, no better than no change), and oxynitrides, the interface's own dipole and the other properties are unchecked.", "properties": {"barrier for holes": {"bar": "missed, with an error in a change of 0.63 eV, where 0.5 was allowed and predicting no change gives 1.03", "least_change_taken_as_resolved": "0.65 eV"}}, "failed": {"barrier for electrons": "an error in a change of 1.63 eV, against a bar of 0.50 and 1.60 for predicting no change"}}, "known_limit": "Against 12 measured cases on GaN and SiC, ten of this method's conduction edges were within about 0.8 eV, as often high as low. MgO's was about 3 eV too low, and that of an oxide of Al and Ti 1.5 eV too high. So a change in the barrier for electrons between insulators was no better than predicting none.", "caveats": ["By our own rule, a cell is partly crystallised if its cations' strongest Bragg peak is over half a perfect crystal's. Glassy ones have 0.15 to 0.4 of it, and some lie between.", "The hybrid's gaps of these glasses can miss those of real films by about 2 eV either way. Silica's is 9.9 eV against a measured 8.9 (Afanas'ev and Stesmans, 2000), and MgO's barriers on GaN are 2.3 eV for holes and 0.1 for electrons, against a measured 1.2 and 2.8 (Supardan and colleagues, 2019)."], "quench_ps": 14.1, "partly_crystallised": false, "density_g_cm3": 2.923, "optical_permittivity_zz": 2.358, "gap_ev": {"r2scan": 3.844, "hse06": 5.023, "dielectric_dependent_pbe0": 7.636, "dielectric_dependent_pbe0_with_vibrations": 7.113}, "cations": {"Si": {"anions_around": 4.0, "median_bond_angstrom": 1.625}, "Sn": {"anions_around": 4.75, "median_bond_angstrom": 1.974}}, "largest_force_left_ev_angstrom": 0.063, "structure_from_learned_potential": {"lattice_angstrom": [[12.121, 0.0, 0.0], [0.0, 12.121, 0.0], [0.0, 0.0, 12.121]], "sites_fractional": [["O", 0.4712, 0.1566, 0.5951], ["Si", 0.3033, 0.1945, 0.1477], ["O", 0.7713, 0.3779, 0.671], ["O", 0.6539, 0.6576, 0.2645], ["Si", 0.4589, 0.8117, 0.8749], ["O", 0.5289, 0.0447, 0.198], ["Si", 0.012, 0.4283, 0.6506], ["O", 0.4429, 0.6212, 0.0642], ["O", 0.7789, 0.3008, 0.4084], ["Si", 0.8735, 0.5874, 0.8177], ["O", 0.234, 0.6638, 0.5098], ["O", 0.1326, 0.2458, 0.8223], ["O", 0.4925, 0.4988, 0.2326], ["O", 0.949, 0.8876, 0.6857], ["O", 0.3224, 0.0691, 0.1022], ["O", 0.9753, 0.3509, 0.3127], ["O", 0.2489, 0.2637, 0.0471], ["O", 0.0862, 0.0711, 0.9724], ["Si", 0.9094, 0.0371, 0.2668], ["Si", 0.0172, 0.2011, 0.7532], ["O", 0.91, 0.426, 0.1278], ["O", 0.6322, 0.0268, 0.7474], ["O", 0.5525, 0.8257, 0.1658], ["O", 0.4163, 0.5287, 0.4975], ["O", 0.2727, 0.1033, 0.6445], ["Si", 0.906, 0.4299, 0.9921], ["Sn", 0.6949, 0.7314, 0.1274], ["O", 0.2789, 0.5046, 0.8652], ["Si", 0.5139, 0.1658, 0.2516], ["Si", 0.3694, 0.594, 0.8182], ["O", 0.6, 0.5036, 0.6204], ["Si", 0.1096, 0.9408, 0.9648], ["O", 0.3527, 0.593, 0.686], ["Si", 0.615, 0.5301, 0.2782], ["Si", 0.728, 0.5052, 0.6584], ["O", 0.6986, 0.8833, 0.0438], ["O", 0.4179, 0.6911, 0.2761], ["Si", 0.5251, 0.2042, 0.4853], ["O", 0.1952, 0.0538, 0.4375], ["Sn", 0.0983, 0.2322, 0.9924], ["O", 0.4901, 0.5523, 0.8668], ["O", 0.3502, 0.2959, 0.7157], ["O", 0.44, 0.1185, 0.8008], ["Sn", 0.7751, 0.2921, 0.8083], ["O", 0.8981, 0.5556, 0.9451], ["Sn", 0.2303, 0.3804, 0.7756], ["O", 0.8033, 0.582, 0.576], ["Si", 0.8541, 0.8424, 0.7701], ["O", 0.967, 0.4552, 0.53], ["Si", 0.5722, 0.1134, 0.8308], ["Si", 0.5414, 0.6184, 0.9729], ["O", 0.6172, 0.5101, 0.4103], ["O", 0.1204, 0.4353, 0.1715], ["O", 0.3567, 0.9401, 0.5306], ["O", 0.0106, 0.6615, 0.507], ["Si", 0.152, 0.0784, 0.3123], ["Si", 0.1239, 0.6687, 0.4314], ["O", 0.9545, 0.5072, 0.744], ["O", 0.5208, 0.3373, 0.4952], ["O", 0.4596, 0.1618, 0.3757], ["O", 0.0449, 0.0813, 0.7085], ["O", 0.808, 0.0897, 0.3369], ["Si", 0.4555, 0.8167, 0.2594], ["O", 0.1106, 0.7754, 0.3518], ["O", 0.7465, 0.559, 0.781], ["O", 0.1076, 0.9076, 0.8347], ["O", 0.7022, 0.4483, 0.2209], ["O", 0.5954, 0.0852, 0.9585], ["O", 0.0206, 0.8747, 0.0471], ["O", 0.8769, 0.047, 0.1355], ["Si", 0.7233, 0.1875, 0.37], ["Si", 0.0647, 0.9486, 0.7128], ["Si", 0.2684, 0.9533, 0.1371], ["O", 0.9066, 0.1953, 0.828], ["O", 0.3577, 0.7235, 0.8567], ["O", 0.7321, 0.8416, 0.7131], ["O", 0.8592, 0.9224, 0.8772], ["O", 0.3543, 0.8769, 0.1991], ["O", 0.4359, 0.9115, 0.9589], ["O", 0.6379, 0.2148, 0.2673], ["Si", 0.3557, 0.6326, 0.5575], ["Si", 0.4632, 0.8635, 0.5069], ["O", 0.0212, 0.3747, 0.9495], ["Si", 0.1515, 0.5566, 0.2173], ["Sn", 0.5524, 0.9662, 0.06], ["O", 0.0791, 0.6534, 0.1572], ["O", 0.5603, 0.7438, 0.9301], ["O", 0.1685, 0.9731, 0.2263], ["O", 0.6585, 0.5987, 0.0339], ["O", 0.6481, 0.152, 0.4755], ["O", 0.1437, 0.4484, 0.6607], ["O", 0.5749, 0.9045, 0.5686], ["O", 0.7972, 0.3654, 0.949], ["O", 0.628, 0.2325, 0.8055], ["O", 0.4889, 0.8685, 0.3759], ["O", 0.8693, 0.5659, 0.3693], ["O", 0.4343, 0.7392, 0.5451], ["Si", 0.2444, 0.0065, 0.5538], ["Si", 0.9109, 0.5721, 0.4952], ["Si", 0.6144, 0.9052, 0.6965], ["Sn", 0.0142, 0.7901, 0.216], ["O", 0.2234, 0.1792, 0.2571], ["O", 0.9953, 0.2955, 0.6635], ["O", 0.8916, 0.7175, 0.8023], ["O", 0.5073, 0.8512, 0.7574], ["O", 0.2209, 0.8989, 0.0253], ["O", 0.1334, 0.5615, 0.35], ["O", 0.1548, 0.9269, 0.6163], ["Si", 0.015, 0.3574, 0.1882], ["Si", 0.5358, 0.4686, 0.5068], ["O", 0.0246, 0.2374, 0.1344], ["O", 0.4255, 0.2389, 0.1799], ["Si", 0.4064, 0.5905, 0.1886], ["Sn", 0.8591, 0.9185, 0.0385], ["Si", 0.3809, 0.168, 0.6909], ["Sn", 0.8292, 0.4188, 0.3131], ["O", 0.8574, 0.7693, 0.1291], ["O", 0.0207, 0.0992, 0.3114], ["O", 0.28, 0.559, 0.1853], ["O", 0.9279, 0.9059, 0.2901]]}, "structure_after_r2scan": {"lattice_angstrom": [[12.089, 0.058, -0.223], [0.058, 12.221, -0.034], [-0.223, -0.034, 12.033]], "sites_fractional": [["O", 0.4728, 0.1539, 0.5984], ["Si", 0.3044, 0.1898, 0.1489], ["O", 0.7689, 0.385, 0.6713], ["O", 0.6576, 0.6476, 0.2652], ["Si", 0.4574, 0.8083, 0.8744], ["O", 0.5334, 0.0417, 0.2034], ["Si", 0.0121, 0.4325, 0.6507], ["O", 0.4484, 0.6274, 0.0615], ["O", 0.7909, 0.2981, 0.4135], ["Si", 0.8791, 0.5958, 0.8155], ["O", 0.2348, 0.6626, 0.5123], ["O", 0.1315, 0.2455, 0.8227], ["O", 0.4935, 0.4949, 0.2228], ["O", 0.9351, 0.8978, 0.683], ["O", 0.324, 0.0648, 0.1039], ["O", 0.9836, 0.3567, 0.3126], ["O", 0.2477, 0.2589, 0.0475], ["O", 0.077, 0.0746, 0.9747], ["Si", 0.908, 0.0378, 0.2692], ["Si", 0.0136, 0.2057, 0.7508], ["O", 0.9111, 0.4319, 0.1254], ["O", 0.6315, 0.0237, 0.7542], ["O", 0.5569, 0.8251, 0.1753], ["O", 0.4152, 0.5261, 0.4893], ["O", 0.2741, 0.0967, 0.6461], ["Si", 0.9068, 0.4367, 0.989], ["Sn", 0.6962, 0.7303, 0.1343], ["O", 0.2849, 0.5013, 0.8647], ["Si", 0.5177, 0.1621, 0.2564], ["Si", 0.3735, 0.5887, 0.8165], ["O", 0.5999, 0.5116, 0.6163], ["Si", 0.1007, 0.9456, 0.9637], ["O", 0.3589, 0.5838, 0.683], ["Si", 0.617, 0.5215, 0.2739], ["Si", 0.7293, 0.5129, 0.6552], ["O", 0.6945, 0.8792, 0.0461], ["O", 0.4236, 0.6868, 0.2757], ["Si", 0.5294, 0.2034, 0.4923], ["O", 0.1953, 0.052, 0.4373], ["Sn", 0.0939, 0.234, 0.9924], ["O", 0.4957, 0.548, 0.8676], ["O", 0.3473, 0.2916, 0.7129], ["O", 0.4415, 0.1187, 0.805], ["Sn", 0.7734, 0.2958, 0.806], ["O", 0.9045, 0.5619, 0.9436], ["Sn", 0.2322, 0.3761, 0.7784], ["O", 0.8036, 0.5848, 0.5705], ["Si", 0.8498, 0.8461, 0.7706], ["O", 0.9669, 0.4586, 0.5275], ["Si", 0.5745, 0.1118, 0.8368], ["Si", 0.5471, 0.6184, 0.9725], ["O", 0.6163, 0.4979, 0.4062], ["O", 0.1227, 0.4397, 0.1678], ["O", 0.3455, 0.9257, 0.5369], ["O", 0.0112, 0.6618, 0.5009], ["Si", 0.1533, 0.0773, 0.3102], ["Si", 0.1252, 0.6687, 0.4295], ["O", 0.9581, 0.5157, 0.7411], ["O", 0.521, 0.3353, 0.5031], ["O", 0.4657, 0.1582, 0.38], ["O", 0.0376, 0.0878, 0.7014], ["O", 0.8118, 0.0877, 0.3464], ["Si", 0.4552, 0.8125, 0.2603], ["O", 0.1132, 0.7771, 0.353], ["O", 0.7509, 0.5709, 0.7762], ["O", 0.0964, 0.915, 0.8323], ["O", 0.7032, 0.4376, 0.2196], ["O", 0.5958, 0.0816, 0.9658], ["O", 0.0161, 0.8799, 0.0483], ["O", 0.8654, 0.0483, 0.1382], ["Si", 0.7292, 0.187, 0.3793], ["Si", 0.0534, 0.9555, 0.7085], ["Si", 0.2674, 0.951, 0.1346], ["O", 0.9061, 0.1995, 0.827], ["O", 0.3593, 0.7181, 0.8522], ["O", 0.7248, 0.837, 0.7164], ["O", 0.8525, 0.925, 0.8793], ["O", 0.3538, 0.8686, 0.1914], ["O", 0.4331, 0.9043, 0.9626], ["O", 0.6406, 0.2128, 0.2753], ["Si", 0.3588, 0.6276, 0.5557], ["Si", 0.4564, 0.8578, 0.5103], ["O", 0.0189, 0.3763, 0.9468], ["Si", 0.1546, 0.5613, 0.2109], ["Sn", 0.5502, 0.9633, 0.0642], ["O", 0.0812, 0.6589, 0.1515], ["O", 0.5635, 0.7413, 0.9262], ["O", 0.1709, 0.9715, 0.2251], ["O", 0.6654, 0.5997, 0.0362], ["O", 0.6559, 0.1576, 0.4864], ["O", 0.1448, 0.4462, 0.6623], ["O", 0.5673, 0.906, 0.5715], ["O", 0.795, 0.3775, 0.9427], ["O", 0.631, 0.2286, 0.811], ["O", 0.4784, 0.8673, 0.3791], ["O", 0.867, 0.5642, 0.3638], ["O", 0.4384, 0.7322, 0.5463], ["Si", 0.2387, 0.0014, 0.556], ["Si", 0.9102, 0.5747, 0.4912], ["Si", 0.6086, 0.9045, 0.7009], ["Sn", 0.0171, 0.7937, 0.214], ["O", 0.226, 0.1752, 0.2571], ["O", 0.9896, 0.3022, 0.6641], ["O", 0.8984, 0.7248, 0.8015], ["O", 0.5006, 0.8542, 0.7588], ["O", 0.2153, 0.9013, 0.0207], ["O", 0.1384, 0.5653, 0.3444], ["O", 0.1432, 0.93, 0.6145], ["Si", 0.0177, 0.3639, 0.1866], ["Si", 0.5355, 0.4661, 0.5039], ["O", 0.0244, 0.2437, 0.1344], ["O", 0.4273, 0.2339, 0.1826], ["Si", 0.4091, 0.5908, 0.1825], ["Sn", 0.8525, 0.9191, 0.0412], ["Si", 0.3815, 0.1645, 0.6915], ["Sn", 0.8334, 0.4139, 0.3148], ["O", 0.8577, 0.7697, 0.1325], ["O", 0.0221, 0.1008, 0.3061], ["O", 0.2813, 0.564, 0.1754], ["O", 0.9314, 0.9082, 0.2899]]}, "run_times": ["r²SCAN and HSE06 on the channel's crystal in our DFT code (8 atoms): 8 s on 16 vCPUs (Intel Xeon).", "melt, quench and vibrations of the glass with PET-MAD, 6 runs (120 atoms): 2,360 to 2,807 s each on 4 vCPUs (AMD EPYC).", "r²SCAN relaxation of the glass in our DFT code, 6 runs (120 atoms): 118 to 1,053 s each on 16 vCPUs (AMD EPYC, Intel Xeon).", "levels of the glass in our DFT code, once with HSE06 and twice with dielectric-dependent PBE0, 6 runs (120 atoms): 264 to 503 s each on 16 vCPUs (AMD EPYC, Intel Xeon).", "melt and quench of the insulator on the channel with PET-MAD, 10 runs (285 atoms): 731 to 1,757 s each on 16 vCPUs (AMD EPYC, Intel Xeon).", "r²SCAN relaxation of the stack in our DFT code, 10 runs (381 atoms): 177 to 493 s each on 16 vCPUs (AMD EPYC, Intel Xeon)."]}